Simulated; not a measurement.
{"formula": "VCo", "space_group": "Pm-3m", "property": "Bader charges", "method": {"name": "r²SCAN, with Bader's analysis of the density", "program": "our DFT code", "known_error": "In our tests on over 100 crystals, our DFT code's and VASP's mean charges of an element differed by 0.01 e in the median, and by about 0.3 e at most, in perchlorates, where our DFT code's match a calculation with all the electrons."}, "notes": ["A Bader charge is not an oxidation state: in a salt it's usually smaller, and in an alloy it also counts how the atoms share the space.", "Our own script averages the atoms' charges, and gives any maximum of the density on a bond between two like atoms of a non-metal or metalloid to those atoms.", "Electrons between the atoms, as in an electride, count as an atom's unless the density has a maximum there.", "The remaining notes are on the crystal's structure and ground state.", "r²SCAN can give a metal moments that are too large, or that the real one lacks, and can choose the wrong order."], "structure": {"cell": {"a": 2.889}, "sites": [["V", "1a", 0, 0, 0], ["Co", "1b", 0.5, 0.5, 0.5]], "relaxed_in": "r²SCAN", "starting_structure": "a calculated one from the Materials Project"}, "values": {"mean_charges_e": {"V": 0.92, "Co": -0.92}, "mean_basin_volumes_Å3": {"V": 10.1, "Co": 14.0}}, "ground_state": {"method": "r²SCAN", "program": "our DFT code", "energy_above_hull_meV_per_atom": 0, "magnetic_order": "ferromagnetic"}, "run_times": {"this_property": ["Our DFT code, r²SCAN single point with Bader charges (2 atoms, 8,192 k-points, spin-polarised): 19 s on 4 vCPUs (AMD EPYC)."]}}